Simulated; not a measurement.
{"step": "Al(CH3)3* + ZrBr4* → Al(CH3)3Br* + ZrBr3*", "face": "D0₂₃-ZrAl₃(110)", "about": "Part of a network of reactions for the thermal atomic layer deposition of ZrAl3 on itself. The slab was cut from the crystal at rev-vdW-DF2's lattice (a = 4.007, c = 17.296 Å), and is 8.6 Å thick, with its lowest 57% of atoms held and Al outermost. In rev-vdW-DF2 it had the lowest surface energy of 26 endings of 5 low-index faces that aren't polar, each in its smallest cell, at chemical potentials midway between those of the film's equilibria with its two neighbouring solids. In rev-vdW-DF2's tests of this slab with Cl, CO and an adatom, a finer k-mesh than the energies' moved an energy of adsorption by up to 0.03 eV (1.9%), a wider cell (where the site was the same) by 0.01 eV (0.7%), and more held layers by 0.05 eV (3.6%), where the percentages are of those energies' mean size. The film is taken to be this form of the crystal, though it may grow in another, or be amorphous.", "method": "Plane-wave PAW DFT in our DFT code. rev-vdW-DF2 made the structures and vibrations, from starts that learned potentials proposed, and r²SCAN+rVV10, optB88-vdW and RPBE are single points on those structures. optB88-vdW is close kin to rev-vdW-DF2, so their agreement shows little, and RPBE has no dispersion, so it binds large fragments too weakly. A star marks what is adsorbed. Each fragment is alone in its cell on a clean face, where a film that grows is crowded and rough. Energies are electronic, with no zero-point energy unless they say so. The slab is Al66Zr18, with its lowest 48 atoms held, in a cell of 1.47 nm² by 27.5 Å, with a dipole correction. Its k-mesh is 2×2 shifted for structures and 3×3 shifted for energies, which are extrapolated from a Gaussian smearing of 0.2 eV. Each energy had a search for lower electronic states. rev-vdW-DF2's also tested for a magnet, and the other methods have spin only where it found one. Wavenumbers are with the slab held still, so by the reduced mass the stretch of a bond to one of its atoms is too low, by up to about half where that atom is much the lighter. Reactants and products are each at their lowest found, and apart, from runs that aren't among those timed here. For a metal complex that any cycle doses, a whole silane, H2, O2, O3 and N2O, that is only among the forms in which it lands from the gas. Atoms count as bonded within 1.22 times the sum of their covalent radii plus 0.1 Å, and hollows of different stacking aren't told apart.", "search": "The learned potential PET-MAD began 18 scans and 40 guesses with the bonds half made, and refined the lowest, which it also tried at 24 other places. Another learned potential climbed from 32 copies of the lowest tops. DFT tried 3 of the lowest paths, and a lower one may exist. Moves between sites and conformers are taken to be faster than the step. One calculator jumped between all these structures, which is the likely cause of any warning on its trajectory's energy.", "known_errors": ["Against 15 barriers of small molecules on Ru, Rh, Ir and NiAl, derived from measurements (three are those of functionals that match molecular beams, one of them RPBE), the mean absolute error was 0.41 eV (46% of the mean size) in rev-vdW-DF2, 0.50 (55%) in r²SCAN+rVV10, 0.35 (39%) in optB88-vdW and 0.16 (18%) in RPBE. On average rev-vdW-DF2 put the 7 from the gas 0.56 eV (77%) too low, the 5 splittings on the surface 0.29 eV (31%) too low and the 3 recombinations 0.28 eV (22%) too high. In rev-vdW-DF2, 29 differences between them of over 0.2 eV (0.87 on average) were 58% off, and 86% had the right sign. So rev-vdW-DF2 missed our pass mark (0.2 eV and 25%, with differences under 50% off and 85% right in sign). RPBE met it. Trends between faces are barely tested. No measured case had a halogen, a precursor or a large ligand, or was on Mo or a silicide.", "In all 26 whole reactions that were checked against tabulated enthalpies (of metal halides, carbonyls and RuO₄), all four methods put the way from the gaseous precursor to the film too far uphill, by a mean 1.6 to 1.9 eV a molecule (47% to 57% of the mean size). Their spread doesn't show this error, and how it's shared among the steps is unknown.", "A random 162 steps were searched again on PET-MAD alone, about three times as hard and from another seed. In rev-vdW-DF2 its top was over 0.1 eV lower (about 14% of a typical barrier) in 24, and that much higher in 11. Only 10 of the lower ones were converged saddles that lead to the products, and those were at most 0.5 eV lower.", "As a test of the program alone, VASP made r²SCAN+rVV10 single points on the same structures for 1099 steps of smaller fragments without spin. Its barriers differed from our DFT code's by a mean 0.004 eV (0.6% of their mean size), and by at most 0.03."], "outcome": "The top is a saddle that was converged on DFT's forces, with a negative curvature along its mode. DFT relaxations from its two sides gave the structures before and after it. Those could stop at 0.05 eV/Å, so either may be a shelf and no true minimum.", "top_above_the_reactants_eV": {"r²SCAN+rVV10": 1.81, "optB88-vdW": 1.48, "RPBE": 1.63}, "reaction_energy_eV": {"rev-vdW-DF2": 1.05, "r²SCAN+rVV10": 1.32, "optB88-vdW": 0.91, "RPBE": 0.61, "range": "0.71 eV, 73% of their mean size (0.41 eV without RPBE)", "signs": "agree"}, "rates": {"about": "By transition-state theory, at kT/h over the highest in free energy of the top and the two sides, with no tunnelling, diffusion or count of equivalent paths. Where two fragments meet, a constant is per site, and is to be multiplied by both coverages. The adsorbate's atoms vibrate harmonically on a rigid slab, with imaginary modes and those under 50 cm⁻¹ raised to that, which understates the entropy of what is loosely bound.", "°C": [200, 300, 400], "forward": {"rev-vdW-DF2_zero_point_change_to_the_top_eV": 0.02, "rev-vdW-DF2_prefactor_over_the_top_at_300_°C_per_s": "1.3e+13", "log10_rate_constant_per_s": {"rev-vdW-DF2": [-4.1, -1.1, 1.0], "r²SCAN+rVV10": [-6.3, -2.9, -0.5], "optB88-vdW": [-2.8, 0.0, 2.0], "RPBE": [-4.5, -1.4, 0.8], "range": [3.5, 2.9, 2.5], "range_without_RPBE": [3.5, 2.9, 2.5]}}, "backward": {"rev-vdW-DF2_zero_point_change_to_the_top_eV": 0.04, "rev-vdW-DF2_prefactor_over_the_top_at_300_°C_per_s": "2.6e+10", "log10_rate_constant_per_s": {"rev-vdW-DF2": [4.2, 5.2, 6.0], "r²SCAN+rVV10": [4.9, 5.8, 6.4], "optB88-vdW": [4.1, 5.1, 5.9], "RPBE": [-0.9, 1.1, 2.4], "range": [5.8, 4.7, 4.0], "range_without_RPBE": [0.8, 0.7, 0.5]}}}, "in_rev-vdW-DF2": {"apart": {"Al(CH3)3*": "Al to 2 Al and 1 Zr; C to 1 Al (×2)", "ZrBr4*": "Zr to 4 Al and 1 Zr; Br to 1 Al (×4)", "Al(CH3)3Br*": "Br to 2 Al", "ZrBr3*": "Zr to 4 Al and 1 Zr; Br to 1 Al (×3)"}, "along_the_path": {"before": {"eV_against_the_top_on_the_structures_mesh": -0.65, "parting_Zr14–Br15_Å": 2.7, "forming_Al1–Br15_Å": 3.87, "bonded": "Al to 2 Al; C to 1 Al; Zr to 5 Al; Br to 1 Al (×4)"}, "top": {"eV_against_the_top_on_the_structures_mesh": 0.0, "parting_Zr14–Br15_Å": 3.86, "forming_Al1–Br15_Å": 2.77, "bonded": "Al to 1 Al; C to 1 Al; Zr to 5 Al and 1 Zr; Br to 2 Al; Br to 1 Al (×2)"}, "after": {"eV_against_the_top_on_the_structures_mesh": -0.28, "parting_Zr14–Br15_Å": 5.28, "forming_Al1–Br15_Å": 2.52, "bonded": "C to 1 Al; Zr to 5 Al; Br to 1 Al (×3)"}}, "at_the_top": {"bonds_to_the_slab_Å": {"Al1–Al(s)": [2.86], "C6–Al(s)": [2.19], "Zr14–Al(s)": [2.84, 2.88, 3.06, 3.09, 3.32], "Zr14–Zr(s)": [3.83], "Br15–Al(s)": [2.58, 3.0], "Br16–Al(s)": [2.6], "Br17–Al(s)": [2.57]}, "own_bonds_Å": {"Al1–C2": 1.97, "Al1–C6": 2.23, "Al1–C10": 1.98, "Al1–Br15": 2.77, "Zr14–Br16": 2.72, "Zr14–Br17": 2.69, "Zr14–Br18": 2.54}, "bader_charge_e": -1.45, "bader_charges_e": {"Al1": 2.15, "C2": -0.7, "C6": -0.91, "C10": -0.73, "Zr14": 1.46, "Br15": -0.78, "Br16": -0.71, "Br17": -0.68, "Br18": -0.57}, "work_function_eV": {"clean": 4.21, "with_it": 4.51}, "d_band_centre_of_the_bonded_atoms_when_clean_eV": 1.24, "largest_move_of_a_slab_atom_Å": 0.26, "wavenumbers_cm-1": "39i 24 34 37 40 49 56 60 78 84 88 97 99 107 114 118 121 155 158 183 193 196 209 224 241 246 284 352 540 577 605 637 661 679 695 711 1180 1186 1213 1355 1392 1394 1397 1402 1408 2877 2909 2926 2965 2974 3001 3002 3011 3020", "structure_Å": "Al1 0.00 0.00 2.64; C2 -0.58 -1.38 3.92; H3 -0.85 -2.33 3.44; H4 0.27 -1.59 4.60; H5 -1.43 -1.06 4.53; C6 -1.85 1.17 2.18; H7 -1.74 0.98 3.27; H8 -2.92 0.98 2.04; H9 -1.65 2.23 2.02; C10 1.21 1.51 3.05; H11 0.73 2.50 3.03; H12 1.58 1.34 4.08; H13 2.11 1.55 2.41; Zr14 5.94 -1.59 1.47; Br15 2.13 -1.69 2.09; Br16 5.71 0.96 2.41; Br17 8.35 -1.63 2.67; Br18 5.21 -3.56 2.91; Al(s) -1.47 0.32 0.21; Zr(s) 4.25 -3.31 -1.50; Al(s) 6.21 -1.27 -1.38; Al(s) 6.71 -3.86 -0.04; Al(s) 8.67 -1.80 0.12; Al(s) 5.61 1.28 -0.17; Al(s) 3.60 -0.71 -0.34; Al(s) 1.61 -2.74 -0.20"}}, "run_times": ["a search for a fragment's poses with the learned potential PET-MAD (97 atoms): 1,064 s on 16 vCPUs (AMD EPYC).", "a search for a step's saddles with the learned potential PET-MAD (102 atoms): 3,895 s on 16 vCPUs (Intel Xeon).", "rev-vdW-DF2 search for a saddle and its ends in our DFT code, with the learned potential PET-MAD choosing the steps, 2 runs (102 atoms): 459 to 2,061 s each on 16 vCPUs (AMD EPYC, Intel Xeon).", "rev-vdW-DF2 relaxation of a slab in our DFT code (84 atoms): 34 s on 16 vCPUs (Intel Xeon).", "rev-vdW-DF2 single point on a slab in our DFT code, with a search for lower electronic states, 3 runs (84 to 102 atoms): 20 to 847 s each on 16 vCPUs (AMD EPYC, Intel Xeon).", "r²SCAN+rVV10 single point on a slab in our DFT code, with a search for lower electronic states, 2 runs (84 to 102 atoms): 112 to 309 s each on 16 vCPUs (AMD EPYC, Intel Xeon).", "optB88-vdW single point on a slab in our DFT code, with a search for lower electronic states, 2 runs (84 to 102 atoms): 48 to 71 s each on 16 vCPUs (AMD EPYC).", "RPBE single point on a slab in our DFT code, with a search for lower electronic states, 2 runs (84 to 102 atoms): 30 to 57 s each on 16 vCPUs (AMD EPYC).", "searches for saddles and their ends with a learned potential, and not DFT (102 atoms): 43 s on one shared H100.", "rev-vdW-DF2 force constants of an adsorbate by finite differences in our DFT code, 3 runs (102 atoms): 390 to 1,224 s each on 16 vCPUs (AMD EPYC, Intel Xeon)."]}